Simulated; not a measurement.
{"formula": "Pt2AgZn", "space_group": "R-3m", "property": "plasma frequency and Fermi velocity", "method": {"name": "r²SCAN", "program": "The DFT code and BoltzTraP2 26.3.1", "known_error": "In our tests on 28 metals, its plasma frequencies missed the measured ones by 13% in the median and were mostly too high, most of all in the magnets Fe and FeSn, at 1.7 and 2.6 times the measured."}, "notes": ["BoltzTraP2 interpolated the bands from 338 irreducible k-points. The sums over the Fermi surface are at 300 K, without spin–orbit coupling. The plasma frequency is Drude's, unscreened. All electrons are taken to have one mean free path λ, which isn't calculated. Correlations that make electrons heavier are left out."], "structure": {"cell": {"a": 2.824, "c": 26.533}, "sites": [["Pt", "6c", 0, 0, 0.2431], ["Ag", "3a", 0, 0, 0], ["Zn", "3b", 0, 0, 0.5]], "relaxed_in": "r²SCAN", "starting_structure": "a calculated one from the Alexandria database"}, "values": {"plasma_frequency_eV": 7.28, "rms_fermi_velocity_1e5_m_per_s": 8.43, "resistivity_times_mean_free_path_1e-16_ohm_m2": 8.41, "lowest_plasma_frequency_eV": 6.94, "highest_plasma_frequency_eV": 7.45, "resistivity_times_mean_free_path_along_best_axis_1e-16_ohm_m2": 7.37, "resistivity_times_mean_free_path_along_worst_axis_1e-16_ohm_m2": 11.7}, "ground_state": {"method": "r²SCAN", "program": "dft", "energy_above_hull_meV_per_atom": 57, "magnetic_order": "none"}, "notes_on_the_results": {"notes": ["The plasma frequency is 7.45 eV in the ab plane and 6.94 along c, with a root mean square of 7.28. On their own k-mesh, these sums have 0.44 states per eV and atom at the Fermi level.", "The resistivity times λ is 7.37 × 10⁻¹⁶ Ω m² in the ab plane and 11.7 along c, with a harmonic mean of 8.41."]}, "run_times": {"this_property": ["r²SCAN single point with band energies, 3 runs (4 atoms, 784 k-points): from 10 s (bands at 140 k-points) to 17 s (bands at 320 k-points) on 4 vCPUs (AMD EPYC), summing to 41 s.", "BoltzTraP2, band interpolation and Boltzmann transport, 2 runs (4 atoms): 12 s (5 bands, 140 irreducible k-points) and 15 s (6 bands, 338 irreducible k-points) on 4 vCPUs (AMD EPYC).", "Together these used 4.5 vCPU-minutes."]}}